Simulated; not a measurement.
{"formula": "TlUF5", "space_group": "P2_1/c", "property": "refractive index and optical absorption", "method": {"name": "r²SCAN+U by independent particles, moved to HSE06's gap, without excitons, local fields, phonons or spin–orbit coupling", "program": "dft", "known_error": "We have no test on magnets, and in our tests on 54 other crystals with direct gaps over 1.2 eV, it missed the refractive index measured below the gap by 3% on average."}, "notes": ["In a magnet one shift for all transitions is crude, and those within an ion's own shell, which colour many such crystals, are missing. With Tl and uranium, spin–orbit coupling could lower the edge by anything from almost nothing to about 1.2 eV, and no value from this spectrum is corrected for that. If p, d or f levels of Tl and uranium form a band edge, spin–orbit coupling mixes them, which can brighten a weak or forbidden transition, though not one that parity forbids, and can shrink the spread between polarisations. r²SCAN+U misplaces the f levels of uranium, so the transitions from or to them are unreliable.", "Spin–orbit coupling, which is left out, splits a partly filled f shell, and may change the gap and this spectrum markedly.", "The onsets share the error of HSE06's gap. We have no test on such magnets, and in our tests on four magnetic dioxides of actinides HSE06 missed the measured gap by 0.3 eV on average.", "Coordinates of k are in the reciprocal axes of the conventional cell.", "The remaining notes are on the crystal's structure and ground state.", "A real form can lie above another if it is made at high pressure or temperature. DFT can also misrank two forms, as r²SCAN puts rutile above anatase, and hcp Co above bcc.", "The ground state's moments on uranium are the spins alone, without the orbital moments that spin–orbit coupling brings. The real moments on uranium, and their order, may be quite different, or they may vanish.", "In our tests on UO₂, CeO₂ and CeF₃, the gap in r²SCAN+U was about 1 to 3 eV too narrow (against the measured gaps in Chen and Kaltsoyannis, J. Phys. Chem. C 126, 11426, 2022; Lukens et al., Chemical Science, 2023; and Itoh et al., Journal of Luminescence, 2009).", "With spin–orbit coupling a gap in r²SCAN+U is usually too narrow, so it needn't be nearer the real one than the gap without.", "r²SCAN+U can choose the wrong magnetic order, or give one to a crystal that really has none."], "caution": "The crystal's structure or ground state is in some doubt; see the notes after the results.", "values": {"refractive_index_at_long_wavelengths": 1.7, "electronic_permittivity": 2.9, "refractive_index_at_589_nm": 1.72, "refractive_index_at_589_nm_by_polarisation": {"nearly perpendicular to the ab plane": 1.71, "at 9° from a": 1.72, "along b": 1.74}, "birefringence_at_long_wavelengths": 0.033, "birefringence_at_589_nm": 0.033, "abbe_number": 46, "onset_of_direct_absorption_at_1_per_μm_eV": 3.88, "onset_above_band_gap_eV": 0.48, "onset_of_direct_absorption_at_10_per_μm_eV": 6.91, "direct_absorption_at_589_nm_per_μm": 0, "efficiency_of_an_ideal_solar_cell_0.5_μm_thick_by_direct_absorption_percent": 0.6}, "structure": {"cell": {"a": 8.162, "b": 13.892, "c": 8.251, "beta": 100.69}, "sites": [["Tl", "4e", 0.2155, 0.0151, 0.3114], ["Tl", "4e", 0.2816, 0.0139, 0.7868], ["U", "4e", 0.063, 0.7491, 0.5569], ["U", "4e", 0.495, 0.7494, 0.4217], ["F", "4e", 0.0442, 0.5959, 1.0233], ["F", "4e", 0.0285, 0.1077, 0.897], ["F", "4e", 0.0264, 0.1941, 0.2112], ["F", "4e", 0.2169, 0.6908, 0.8281], ["F", "4e", 0.2201, 0.2247, 0.5111], ["F", "4e", 0.2821, 0.6498, 0.4962], ["F", "4e", 0.3436, 0.6875, 0.1543], ["F", "4e", 0.4056, 0.2033, 0.8084], ["F", "4e", 0.4174, 0.103, 0.1045], ["F", "4e", 0.4842, 0.0951, 0.5576]], "relaxed_in": "r²SCAN+U (U = 1 eV on uranium)", "starting_structure": "a measured one from the Crystallography Open Database"}, "ground_state": {"method": "r²SCAN+U", "program": "dft", "energy_above_hull_meV_per_atom": 7, "magnetic_order": "ferromagnetic", "kind_of_order_is_decided_in_this_method": false}, "notes_on_the_results": {"notes": ["Every transition is moved up by 1.57 eV, which makes the least direct gap 3.41 eV, as in HSE06. That is also its band gap.", "The transition across r²SCAN+U's least direct gap, at the zone-boundary point k = (0.5, 0, 0), is forbidden or nearly so: its Kane energy 2|p|²/m is under 0.01 eV. No transition at that point up to 3.0 eV higher has a mean Kane energy of 1 eV.", "Direct absorption that is under 1 per μm, but can still matter in a thick piece, begins at the least direct gap of 3.41 eV.", "Some polarisation reaches 1 per μm at 3.65 eV, and each has done so by 4.91 eV. But they don't all reach it at once until 5.65 eV.", "Up to 10 eV, the mean ε₂, smoothed by 0.1 eV, has peaks of 0.35 at 6.1 eV and 4.4 at 9.4 eV.", "The remaining notes are on the crystal's structure and ground state.", "The crystal lies 7 meV per atom above another structure of this formula, in space group P2_1/c too but with its atoms arranged differently.", "The magnetic order is undecided, since the lowest states are too close to rank with confidence.", "The ground state's band edges weren't searched for again with spin–orbit coupling, so its gap with that may be too wide."]}, "run_times": {"this_property": ["HSE06 single point with band energies, 2 runs (56 atoms, 6 k-points, bands at 7 k-points, spin-polarised): 23 to 49 min each on 32 vCPUs (Intel Xeon).", "PBEsol+U single point, 2 runs (56 atoms, 4 k-points, spin-polarised): 2.1 to 8.0 min each on 4 vCPUs (Intel Xeon).", "PBEsol+U search for the lowest filling of the orbitals (56 atoms, 4 k-points, spin-polarised, light settings): 2.8 min on 16 vCPUs (AMD EPYC).", "r²SCAN+U single point with independent-particle optics (56 atoms, 48 k-points, 282 empty bands, k·p interpolation between the k-points, spin-polarised): 2.1 h on 32 vCPUs (Intel Xeon).", "r²SCAN+U single point with independent-particle optics (56 atoms, 48 k-points, 1 k-point for the optics, 179 empty bands, spin-polarised): 8.3 min on 16 vCPUs (AMD EPYC).", "Together these used 109 vCPU-hours."]}}